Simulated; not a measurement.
{"material": "Pb(111) on YVO₄(110) (zircon structure)", "family": "metal films on oxides and halides", "design": {"metal": "Pb(111)", "substrate": "YVO4(110)"}, "interface": "Pb(111) on YVO₄(110) (zircon structure)", "metal_structure": "fcc", "model": "A clean film on a clean face, at 0 K. It is strained to a common cell with at least six of its atoms to a layer, and never to a smaller one or a multiple of that, even where the two lattices match, so it usually meets the face at many different sites. The work of adhesion is the work to part them, or twice the metal's surface energy if that is less. The contact angle follows from it by the Young–Dupré equation.", "method": "r²SCAN+rVV10 with PAW at 450 eV, in the DFT code. The learned potential PET-MAD searched for the face's reconstruction and the film's placing, and DFT relaxed the lowest that it found, with the ceramic's lower half held and the film's outer layers rigid. There is no dipole correction. Each material's crystal and surface energy, and an insulator's band edges, were calculated once beforehand, and aren't among this design's timed runs.", "check_against_measurements": {"summary": "The work of adhesion was compared with published wetting, mostly read at second hand (Harding 1970, Ogino 1973, Li 1992, Gladkikh 2015, and others). Nearly all is of liquid drops, whose works were divided by 0.78, the median ratio of the liquids' measured tensions to the calculated surface energies. On 46 pairs, changes were 0.73 J/m² off, against 0.84 for predicting none, but changes of substrate alone were no better than predicting none, and Fe, Co and Ni on silica came out about 1 J/m² too low. So the least change is supported only for a change of metal. A single contact angle, fitted to all pairs, does better, at 0.60. Pairs that reacted in the laboratory were left out, though some are allowed here, such as Ti on MgO. The angle was not scored, and the height and the barrier are unchecked. Three pairs that were found later, on Y₂O₃ and BaTiO₃, were missed by 0.4 to 0.6 J/m², and leave those figures nearly as they are. Only 16 of the listed crystals were compared, so the rest are unchecked, as are films of Sb, Bi and compounds.", "properties": {"work of adhesion": {"bar": "missed, with an error in a change of 0.73 J/m² where at most 0.45 was allowed, and 73% of signs right where 80% were needed", "least_change_taken_as_resolved": "0.8 J/m²"}}, "failed": {"a work of adhesion's change between two substrates": "an error in a change of 0.68 J/m², against a bar of 0.45 and 0.60 for predicting no change"}}, "known_limit": "The work to part is the strained film's, while the metal's surface energy is the unstrained one. The contact angle, the cap on the work of adhesion and any interface energy therefore mix the two, and may be biased where the strain changes the film's area by over 5%, as it does in this cell. The size of that bias wasn't calculated.", "warnings": ["To fit the cell, the film is strained by over 7% in one direction, far more than a thick film would hold. The work to part is that strained film's, while the metal's surface energy, which sets the contact angle and caps the work of adhesion, is the unstrained one.", "A barrier below about 1 eV may be no barrier at all, since r²SCAN's Fermi level stops near its own conduction edge, which lies up to 0.8 eV below HSE06's.", "There is no Hubbard U, and no spin unless the metal is a magnet, so electrons that pass to the oxide's cations are poorly described."], "work_of_adhesion_J_per_m2": 0.36, "work_to_part_J_per_m2": 0.36, "work_to_part_before_sides_relax_J_per_m2": 0.39, "work_to_part_by_PET_MAD_J_per_m2": 0.25, "given_back_as_sides_relax_J_per_m2": {"film": 0.01, "ceramic": 0.02}, "contact_angle_degrees": 103, "metal_surface_energy_J_per_m2": 0.47, "ceramic_surface_energy_mean_of_both_faces_J_per_m2": 1.07, "first_layer_above_highest_ceramic_atom_angstrom": 2.68, "first_layer_to_nearest_ceramic_atom": {"Pb–O": {"least_angstrom": 2.78, "mean_angstrom": 3.23, "film_atoms": 11, "film_atoms_near_the_least": 6, "near_means_within_angstrom": 0.35}, "Pb–Y": {"least_angstrom": 3.95, "mean_angstrom": 4.37, "film_atoms": 11, "film_atoms_near_the_least": 4, "near_means_within_angstrom": 0.35}, "Pb–V": {"least_angstrom": 3.73, "mean_angstrom": 4.25, "film_atoms": 11, "film_atoms_near_the_least": 2, "near_means_within_angstrom": 0.35}}, "in_the_top_angstrom_of_a_cell_of_the_bare_face": "2 O and 1 V", "area_angstrom2": 126.0, "film_principal_strains": [0.0928, -0.0134], "angle_as_laid_between_film_shortest_in_plane_bond_and_face_shortest_repeat_degrees": 7.8, "k_mesh": [3, 2, 1], "electron_barrier_with_HSE06_edges_eV": 0.33, "ceramic_HSE06_gap_on_its_mesh_eV": 4.5, "barrier_range_over_the_middle_atoms_eV": 0.2, "barrier_definition": "The bulk's HSE06 conduction edge, lined up on the electrostatic potential at the slab's middle atoms, less the slab's r²SCAN+rVV10 Fermi level. The range is the span of those atoms' line-ups. That span is between single sites of a thin, relaxed slab, and isn't the mean's error. In 173 test designs the innermost atoms alone moved the mean by at most about 0.25 eV.", "bulk_HSE06_and_r2SCAN_edges_seconds_on_16_CPUs": 278, "crystals": ["YVO₄ is indexed in I41/amd, with a = 7.105 Å, c = 6.272 Å, as DFT relaxed it. It started from the Crystallography Open Database's entry 9009764, which PET-MAD relaxed first."], "structure_relaxed_by_PET_MAD": {"cell_angstrom": [[-8.523, 5.32, 0.0], [-6.642, -10.641, 0.0], [0.0, 0.0, 31.682]], "elements": ["O", "O", "O", "O", "O", "O", "O", "O", "Y", "Y", "Y", "Y", "V", "V", "V", "V", "O", "O", "O", "O", "O", "O", "O", "O", "O", "O", "O", "O", "O", "O", "O", "O", "Y", "Y", "Y", "Y", "V", "V", "V", "V", "O", "O", "O", "O", "O", "O", "O", "O", "O", "O", "O", "O", "O", "O", "O", "O", "Y", "Y", "Y", "Y", "V", "V", "V", "V", "O", "O", "O", "O", "O", "O", "O", "O", "O", "O", "O", "O", "O", "O", "O", "O", "Y", "Y", "Y", "Y", "V", "V", "V", "V", "O", "O", "O", "O", "O", "O", "O", "O", "Pb", "Pb", "Pb", "Pb", "Pb", "Pb", "Pb", "Pb", "Pb", "Pb", "Pb", "Pb", "Pb", "Pb", "Pb", "Pb", "Pb", "Pb", "Pb", "Pb", "Pb", "Pb", "Pb", "Pb", "Pb", "Pb", "Pb", "Pb", "Pb", "Pb", "Pb", "Pb", "Pb", "Pb", "Pb", "Pb", "Pb", "Pb", "Pb", "Pb", "Pb", "Pb", "Pb", "Pb"], "positions_angstrom": [[-6.264, -3.868, 5.5], [-8.865, 1.452, 5.5], [-2.943, 1.452, 5.5], [-12.186, -3.868, 5.5], [-8.904, -1.449, 5.501], [-2.982, -1.449, 5.501], [-12.225, -6.769, 5.501], [-6.303, -6.769, 5.501], [-10.546, -2.659, 6.578], [-4.623, -2.659, 6.578], [-7.224, 2.661, 6.578], [-7.944, -7.98, 6.578], [-6.285, -5.318, 6.372], [-8.886, 0.002, 6.372], [-2.964, 0.002, 6.372], [-12.207, -5.318, 6.372], [-4.86, -4.957, 7.326], [-7.462, 0.364, 7.326], [-1.539, 0.364, 7.326], [-10.783, -4.957, 7.326], [-10.313, -0.36, 7.323], [-4.39, -0.36, 7.323], [-13.634, -5.681, 7.323], [-7.712, -5.681, 7.323], [-8.97, -3.08, 8.087], [-3.048, -3.08, 8.087], [-5.649, 2.24, 8.087], [-6.369, -8.401, 8.087], [-6.2, -2.238, 8.085], [-8.801, 3.082, 8.085], [-9.521, -7.559, 8.085], [-12.122, -2.238, 8.085], [-9.245, -5.32, 8.95], [-3.323, -5.32, 8.95], [-5.924, 0.0, 8.95], [-0.002, 0.0, 8.95], [-7.584, -2.66, 9.0], [-1.662, -2.66, 9.0], [-4.263, 2.66, 9.0], [-4.983, -7.98, 9.0], [-7.373, -4.076, 9.915], [-9.974, 1.245, 9.915], [-4.052, 1.245, 9.915], [-13.296, -4.076, 9.915], [-7.792, -1.245, 9.915], [-1.87, -1.245, 9.915], [-11.113, -6.565, 9.915], [-5.191, -6.565, 9.915], [-10.751, -1.252, 10.602], [-4.827, -1.244, 10.618], [-7.425, 4.068, 10.601], [-8.147, -6.573, 10.602], [-4.419, -4.068, 10.602], [-7.022, 1.251, 10.603], [-7.742, -9.396, 10.62], [-10.337, -4.072, 10.607], [-6.284, -5.325, 11.505], [-8.89, 0.001, 11.503], [-2.965, -0.003, 11.518], [-12.204, -5.327, 11.501], [-10.547, -2.661, 11.514], [-4.618, -2.662, 11.518], [-7.226, 2.659, 11.516], [-7.955, -7.98, 11.521], [-9.166, -2.223, 12.438], [-3.236, -2.232, 12.442], [-5.84, 3.09, 12.441], [-6.582, -7.545, 12.457], [-5.995, -3.099, 12.449], [-8.615, 2.228, 12.434], [-9.343, -8.408, 12.441], [-11.932, -3.099, 12.432], [-7.328, -0.367, 13.18], [-1.424, -0.389, 13.22], [-10.668, -5.684, 13.219], [-4.734, -5.716, 13.184], [-7.844, -4.93, 13.182], [-10.425, 0.357, 13.216], [-4.502, 0.383, 13.235], [-13.761, -4.957, 13.178], [-7.579, -2.644, 13.884], [-1.673, -2.696, 13.906], [-4.268, 2.675, 13.91], [-4.992, -8.003, 13.888], [-9.245, -5.299, 14.141], [-3.33, -5.35, 14.141], [-5.938, 0.028, 14.148], [0.008, -0.038, 14.136], [-5.957, -1.411, 15.086], [-8.474, 3.828, 15.024], [-9.202, -6.737, 15.05], [-11.861, -1.482, 15.048], [-9.237, -3.84, 15.049], [-3.364, -3.907, 15.042], [-5.978, 1.481, 15.035], [-6.625, -9.243, 15.077], [-11.014, 3.48, 17.775], [-16.011, 7.897, 17.539], [-12.214, 6.825, 17.791], [-13.69, 1.086, 17.727], [-9.922, 0.104, 17.758], [-14.86, 4.394, 17.774], [-16.315, -1.36, 17.669], [-12.521, -2.276, 17.775], [-17.445, 1.981, 17.713], [-15.118, -4.633, 17.776], [-20.014, -0.44, 17.758], [-12.695, 4.783, 20.4], [-8.997, 3.844, 20.4], [-13.918, 8.156, 20.337], [-15.336, 2.369, 20.436], [-11.616, 1.411, 20.368], [-16.478, 5.833, 20.412], [-17.922, -0.058, 20.387], [-14.234, -0.968, 20.386], [-19.015, 3.369, 20.433], [-16.809, -3.372, 20.418], [-13.033, -4.398, 20.426], [-14.379, 6.063, 23.321], [-10.676, 5.096, 23.321], [-6.973, 4.128, 23.321], [-16.966, 3.645, 23.321], [-13.262, 2.678, 23.321], [-9.559, 1.71, 23.321], [-19.552, 1.226, 23.321], [-15.849, 0.259, 23.321], [-12.146, -0.708, 23.321], [-18.435, -2.159, 23.321], [-14.732, -3.126, 23.321], [-11.166, 3.161, 26.182], [-15.986, 7.514, 26.182], [-12.283, 6.547, 26.182], [-13.752, 0.743, 26.182], [-10.049, -0.224, 26.182], [-14.869, 4.128, 26.182], [-16.339, -1.676, 26.182], [-12.636, -2.643, 26.182], [-17.456, 1.71, 26.182], [-15.222, -5.061, 26.182], [-20.042, -0.708, 26.182]]}, "structure_relaxed_by_DFT": {"cell_angstrom": [[-8.523, 5.32, 0.0], [-6.642, -10.641, 0.0], [0.0, 0.0, 31.682]], "elements": ["O", "O", "O", "O", "O", "O", "O", "O", "Y", "Y", "Y", "Y", "V", "V", "V", "V", "O", "O", "O", "O", "O", "O", "O", "O", "O", "O", "O", "O", "O", "O", "O", "O", "Y", "Y", "Y", "Y", "V", "V", "V", "V", "O", "O", "O", "O", "O", "O", "O", "O", "O", "O", "O", "O", "O", "O", "O", "O", "Y", "Y", "Y", "Y", "V", "V", "V", "V", "O", "O", "O", "O", "O", "O", "O", "O", "O", "O", "O", "O", "O", "O", "O", "O", "Y", "Y", "Y", "Y", "V", "V", "V", "V", "O", "O", "O", "O", "O", "O", "O", "O", "Pb", "Pb", "Pb", "Pb", "Pb", "Pb", "Pb", "Pb", "Pb", "Pb", "Pb", "Pb", "Pb", "Pb", "Pb", "Pb", "Pb", "Pb", "Pb", "Pb", "Pb", "Pb", "Pb", "Pb", "Pb", "Pb", "Pb", "Pb", "Pb", "Pb", "Pb", "Pb", "Pb", "Pb", "Pb", "Pb", "Pb", "Pb", "Pb", "Pb", "Pb", "Pb", "Pb", "Pb"], "positions_angstrom": [[-6.264, -3.868, 5.5], [-8.865, 1.452, 5.5], [-2.943, 1.452, 5.5], [-12.186, -3.868, 5.5], [-8.904, -1.449, 5.501], [-2.982, -1.449, 5.501], [-12.225, -6.769, 5.501], [-6.303, -6.769, 5.501], [-10.546, -2.659, 6.578], [-4.623, -2.659, 6.578], [-7.224, 2.661, 6.578], [-7.944, -7.98, 6.578], [-6.285, -5.318, 6.372], [-8.886, 0.002, 6.372], [-2.964, 0.002, 6.372], [-12.207, -5.318, 6.372], [-4.86, -4.957, 7.326], [-7.462, 0.364, 7.326], [-1.539, 0.364, 7.326], [-10.783, -4.957, 7.326], [-10.313, -0.36, 7.323], [-4.39, -0.36, 7.323], [-13.634, -5.681, 7.323], [-7.712, -5.681, 7.323], [-8.97, -3.08, 8.087], [-3.048, -3.08, 8.087], [-5.649, 2.24, 8.087], [-6.369, -8.401, 8.087], [-6.2, -2.238, 8.085], [-8.801, 3.082, 8.085], [-9.521, -7.559, 8.085], [-12.122, -2.238, 8.085], [-9.245, -5.32, 8.95], [-3.323, -5.32, 8.95], [-5.924, 0.0, 8.95], [-0.002, 0.0, 8.95], [-7.584, -2.66, 9.0], [-1.662, -2.66, 9.0], [-4.263, 2.66, 9.0], [-4.983, -7.98, 9.0], [-7.373, -4.076, 9.915], [-9.974, 1.245, 9.915], [-4.052, 1.245, 9.915], [-13.296, -4.076, 9.915], [-7.792, -1.245, 9.915], [-1.87, -1.245, 9.915], [-11.113, -6.565, 9.915], [-5.191, -6.565, 9.915], [-10.75, -1.249, 10.562], [-4.826, -1.246, 10.572], [-7.423, 4.067, 10.562], [-8.148, -6.572, 10.564], [-4.417, -4.071, 10.566], [-7.017, 1.25, 10.567], [-7.74, -9.395, 10.576], [-10.334, -4.072, 10.567], [-6.282, -5.321, 11.518], [-8.887, 0.006, 11.514], [-2.964, 0.001, 11.523], [-12.197, -5.323, 11.511], [-10.543, -2.659, 11.487], [-4.619, -2.661, 11.492], [-7.221, 2.66, 11.493], [-7.949, -7.979, 11.494], [-9.161, -2.225, 12.412], [-3.237, -2.235, 12.419], [-5.835, 3.088, 12.418], [-6.57, -7.55, 12.425], [-6.0, -3.089, 12.421], [-8.61, 2.235, 12.411], [-9.333, -8.402, 12.419], [-11.926, -3.09, 12.409], [-7.335, -0.37, 13.14], [-1.43, -0.394, 13.168], [-10.673, -5.69, 13.182], [-4.742, -5.711, 13.154], [-7.836, -4.927, 13.139], [-10.422, 0.378, 13.167], [-4.497, 0.394, 13.174], [-13.755, -4.939, 13.118], [-7.578, -2.641, 13.895], [-1.669, -2.682, 13.918], [-4.257, 2.677, 13.924], [-4.98, -7.991, 13.897], [-9.239, -5.303, 14.096], [-3.324, -5.336, 14.098], [-5.93, 0.028, 14.09], [0.012, -0.03, 14.068], [-5.928, -1.405, 15.017], [-8.457, 3.844, 14.957], [-9.188, -6.741, 14.993], [-11.835, -1.466, 14.99], [-9.23, -3.855, 15.007], [-3.358, -3.903, 15.001], [-5.968, 1.468, 14.988], [-6.636, -9.248, 15.008], [-10.897, 3.456, 17.72], [-15.992, 7.973, 17.529], [-11.997, 6.786, 17.761], [-13.845, 1.177, 17.669], [-9.658, -0.001, 17.677], [-14.865, 4.462, 17.737], [-16.126, -1.352, 17.654], [-12.57, -2.279, 17.76], [-17.284, 1.978, 17.699], [-15.101, -4.615, 17.729], [-20.07, -0.37, 17.703], [-12.675, 4.81, 20.329], [-8.986, 3.858, 20.4], [-13.89, 8.171, 20.254], [-15.287, 2.406, 20.443], [-11.618, 1.418, 20.224], [-16.42, 5.846, 20.406], [-17.926, -0.021, 20.338], [-14.206, -0.938, 20.359], [-19.028, 3.402, 20.358], [-16.751, -3.327, 20.42], [-13.048, -4.403, 20.391], [-14.427, 6.05, 23.153], [-10.724, 5.082, 23.153], [-7.02, 4.115, 23.153], [-17.013, 3.631, 23.153], [-13.31, 2.664, 23.153], [-9.607, 1.697, 23.153], [-19.6, 1.213, 23.153], [-15.896, 0.246, 23.153], [-12.193, -0.722, 23.153], [-18.483, -2.173, 23.153], [-14.78, -3.14, 23.153], [-11.214, 3.148, 26.013], [-16.034, 7.501, 26.013], [-12.33, 6.533, 26.013], [-13.8, 0.729, 26.013], [-10.097, -0.238, 26.013], [-14.917, 4.115, 26.013], [-16.386, -1.689, 26.013], [-12.683, -2.656, 26.013], [-17.503, 1.697, 26.013], [-15.269, -5.075, 26.013], [-20.089, -0.722, 26.013]]}, "run_times": ["search of a film's placings with PET-MAD (140 atoms): 89 s on 16 vCPUs (AMD EPYC).", "r²SCAN+rVV10 relaxation of a slab, 5 runs (44 to 140 atoms): 40 to 400 s each on 16 vCPUs (AMD EPYC, Intel Xeon).", "r²SCAN+rVV10 levels of a slab (140 atoms): 96 s on 16 vCPUs (AMD EPYC)."]}